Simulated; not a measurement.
{"layers_of": "CN", "formula": "CN", "series": "Only the coverage changes.", "face": "NiSi₂(111)", "about": "Part of a network of reactions for the thermal atomic layer deposition of NiSi2 on itself. The slab was cut from the crystal at rev-vdW-DF2's lattice (a = 5.437 Å), and is 10.9 Å thick, with its lowest 50% of atoms held and Si outermost. In rev-vdW-DF2 it had the lowest surface energy of 18 endings of 9 low-index faces that aren't polar, each in its smallest cell, at chemical potentials midway between those of the film's equilibria with its two neighbouring solids. In rev-vdW-DF2's tests of this slab with Cl, CO and an adatom, a finer k-mesh than the energies' moved an energy of adsorption by up to 0.02 eV (2.5%), a wider cell (where the site was the same) by 0.009 eV (1.1%), and more held layers by 0.01 eV (1.2%), where the percentages are of those energies' mean size.", "method": "Plane-wave PAW DFT in our DFT code. rev-vdW-DF2 made the structures and vibrations, from starts that learned potentials proposed, and r²SCAN+rVV10, optB88-vdW and RPBE are single points on those structures. optB88-vdW is close kin to rev-vdW-DF2, so their agreement shows little. RPBE has no dispersion, so it binds large fragments too weakly, to the slab and to each other. A star marks what is adsorbed. Energies are electronic, with no zero-point energy unless they say so. PET-MAD ran with D3 dispersion. The slab is Ni36Si72, with its lowest 54 atoms held, in a cell of 1.15 nm² by 27.5 Å, with a dipole correction. Its k-mesh is 2×2 shifted for structures and 3×3 shifted for energies, which are extrapolated from a Gaussian smearing of 0.2 eV. Each energy had a search for lower electronic states. rev-vdW-DF2's also tested for a magnet, and the other methods have spin only where it found one. Each layer is the lowest that was found with every copy whole and touching the slab, and with no atom of the slab over about 1.8 Å from its site. It has to repeat with the cell, so an order that doesn't fit is missed. Copies may not come within bonding distance, of about 1.25 single bonds, except by metal, Si or B atoms, or as bare P. Nothing here tests a layer against breaking up, or against a compound of the film.", "known_errors": ["Against 9 binding energies of H, O and small molecules on Ru, Rh and Ir, derived from measurements, the mean absolute error was 0.33 eV (29% of the mean size) in rev-vdW-DF2, 0.49 (43%) in r²SCAN+rVV10, 0.33 (29%) in optB88-vdW and 0.29 (25%) in RPBE. In rev-vdW-DF2, all of them were too strong. RPBE's error is mostly that of NH₃ and two alkanes, which it binds too weakly or not at all. In rev-vdW-DF2, 7 differences between them of over 0.2 eV (0.61 on average) were 25% off, and 100% had the right sign. So rev-vdW-DF2 missed our pass mark (0.2 eV and 25%, with differences under 50% off and 85% right in sign). Trends between faces are barely tested. No measured case had a halogen, a precursor or a large ligand, or was on Mo or a compound.", "Against the 7 densest layers seen in vacuum on Ru and Rh, the mean absolute error was 0.10 of a layer (17% of the mean size) in rev-vdW-DF2, 0.14 (23%) in r²SCAN+rVV10, 0.10 (17%) in optB88-vdW and 0.08 (14%) in RPBE. Ours end where one more molecule binds by under 30 kT, partly at assumed temperatures, and Cl's and Br's were 56% and 31% too dense in rev-vdW-DF2, though slow sticking may limit the measured ones. Against 2 measured falls of binding with coverage on Ru, the mean absolute error was 0.18 eV (41% of the mean size) in rev-vdW-DF2, 0.15 (34%) in r²SCAN+rVV10, 0.18 (40%) in optB88-vdW and 0.07 (16%) in RPBE. So rev-vdW-DF2 met our pass mark (20% in the layers, and 0.2 eV and 50% in the falls). No measured case was of a large ligand, or on Mo or a compound.", "For 42 random fragments and faces, a search twice as long from another seed differed by 0.010 eV a copy on average over 216 counts (4% of their mean change with coverage), and 0.24 at worst, where no atom of the slab had moved by over 0.8 Å. Where one had, it was 0.037 eV a copy on average over 69 counts (11% of their mean change with coverage), and 0.23 at worst.", "In 54 random cases with no spin in the narrower cells, VASP's r²SCAN+rVV10 gave the changes in a copy's mean energy with coverage within 0.011 eV of this program's on average (2.4% of their mean size), and 0.05 eV at worst."], "search": "At each count the learned potential PET-MAD began 80 to 128 relaxations, of ordered and random arrangements and of changes to the lowest. Another learned potential also ranked the lowest, with short anneals. DFT relaxed up to 7 of each count, and a lower one may exist.", "reaction": "CH4(g) + NH3(g) → CN* + 3.5 H2(g)", "how_to_read": "A further copy's energy is the mean for those added since the row before. Structures have z from the clean slab's highest atom. Only the last listed copy vibrates, with everything else still, and it needn't be a typical one.", "clean_face_in_rev-vdW-DF2": {"sides_Å": [[11.53, 0.0], [-5.77, 9.99]], "repeats_of_its_smallest_cell": 9, "work_function_eV": 4.74, "highest_atoms_Å": "Si 0.06 2.19 -1.44; Si -1.87 5.52 -1.44; Si -3.79 8.85 -1.44; Si 3.90 2.19 -1.44; Si 1.98 5.52 -1.44; Si 0.06 8.85 -1.44; Si 7.75 2.19 -1.44; Si 5.82 5.52 -1.44; Si 3.90 8.85 -1.44; Ni 1.98 1.08 -0.72; Ni 0.06 4.41 -0.73; Ni -1.87 7.74 -0.72; Ni 5.82 1.08 -0.72; Ni 3.90 4.41 -0.72; Ni 1.98 7.74 -0.72; Ni 9.67 1.08 -0.72; Ni 7.75 4.41 -0.72; Ni 5.82 7.74 -0.72; Si 5.82 9.96 0.00; Si 9.67 3.30 0.00; Si 7.75 6.63 0.00; Si -1.87 9.96 0.00; Si 1.98 3.30 0.00; Si 0.06 6.63 0.00; Si 1.98 9.96 0.00; Si 5.82 3.30 0.00; Si 3.90 6.63 0.00"}, "layers": [{"copies": 1, "per_nm²": 0.9, "each_further_copy_eV": {"rev-vdW-DF2": 2.59, "r²SCAN+rVV10": 2.86, "optB88-vdW": 2.41, "RPBE": 2.82, "range": "0.45 eV, 17% of their mean size (0.45 eV without RPBE)", "signs": "agree"}, "in_rev-vdW-DF2": {"copies_by_their_bonds": {"C to 1 Si": 1}, "bonds_to_the_slab_Å": {"C–Si": "1.85"}, "mean_bader_charge_e": -0.84, "work_function_eV": 5.51, "largest_move_of_a_slab_atom_Å": 0.04, "the_last_copy's_wavenumbers_cm-1": "51 54 298 298 407 2162", "structure_Å": "C 1.96 3.31 1.84; N 1.94 3.33 3.01"}}, {"copies": 4, "per_nm²": 3.5, "each_further_copy_eV": {"rev-vdW-DF2": 2.77, "r²SCAN+rVV10": 3.04, "optB88-vdW": 2.59, "RPBE": 3.04, "range": "0.45 eV, 16% of their mean size (0.45 eV without RPBE)", "signs": "agree"}, "mean_of_all_copies_eV": {"rev-vdW-DF2": 2.73, "r²SCAN+rVV10": 3.0, "optB88-vdW": 2.55, "RPBE": 2.98}, "in_rev-vdW-DF2": {"copies_by_their_bonds": {"C to 1 Si": 4}, "bonds_to_the_slab_Å": {"C–Si": "1.83 to 1.84"}, "to_the_nearest_other_copy_Å": "3.81 to 3.84", "mean_bader_charge_e": -0.8, "work_function_eV": 7.23, "largest_move_of_a_slab_atom_Å": 0.13, "the_last_copy's_wavenumbers_cm-1": "54 57 287 288 427 2165", "structure_Å": "C 1.97 3.30 1.86; N 2.02 3.34 3.02; C 7.74 -0.01 1.86; N 7.69 -0.03 3.03; C 0.03 -0.01 1.84; N 0.04 -0.06 3.01; C -1.88 3.28 1.84; N -1.91 3.33 3.00"}}, {"copies": 6, "per_nm²": 5.2, "each_further_copy_eV": {"rev-vdW-DF2": 2.92, "r²SCAN+rVV10": 3.19, "optB88-vdW": 2.74, "RPBE": 3.25, "range": "0.51 eV, 17% of their mean size (0.45 eV without RPBE)", "signs": "agree"}, "mean_of_all_copies_eV": {"rev-vdW-DF2": 2.79, "r²SCAN+rVV10": 3.06, "optB88-vdW": 2.61, "RPBE": 3.07}, "in_rev-vdW-DF2": {"copies_by_their_bonds": {"C to 1 Si": 6}, "bonds_to_the_slab_Å": {"C–Si": "1.83"}, "to_the_nearest_other_copy_Å": "3.76", "mean_bader_charge_e": -0.78, "work_function_eV": 8.03, "largest_move_of_a_slab_atom_Å": 0.13, "the_last_copy's_wavenumbers_cm-1": "57 59 281 283 433 2166", "structure_Å": "C -1.88 3.33 1.84; N -1.89 3.30 3.01; C 1.96 3.33 1.84; N 1.95 3.30 3.01; C 0.04 6.56 1.85; N 0.02 6.57 3.02; C 5.81 3.33 1.84; N 5.80 3.30 3.01; C 7.73 6.56 1.85; N 7.71 6.57 3.02; C 3.88 6.56 1.85; N 3.87 6.57 3.02"}}, {"copies": 9, "per_nm²": 7.8, "each_further_copy_eV": {"rev-vdW-DF2": 3.0, "r²SCAN+rVV10": 3.27, "optB88-vdW": 2.82, "RPBE": 3.35, "range": "0.53 eV, 17% of their mean size (0.45 eV without RPBE)", "signs": "agree"}, "mean_of_all_copies_eV": {"rev-vdW-DF2": 2.86, "r²SCAN+rVV10": 3.13, "optB88-vdW": 2.68, "RPBE": 3.16}, "in_rev-vdW-DF2": {"copies_by_their_bonds": {"C to 1 Si": 9}, "bonds_to_the_slab_Å": {"C–Si": "1.82"}, "to_the_nearest_other_copy_Å": "3.84", "mean_bader_charge_e": -0.76, "work_function_eV": 8.91, "largest_move_of_a_slab_atom_Å": 0.12, "the_last_copy's_wavenumbers_cm-1": "56 59 276 277 440 2164", "structure_Å": "C 9.64 3.32 1.84; N 9.62 3.33 3.01; C 5.80 3.31 1.85; N 5.78 3.33 3.01; C 1.95 3.31 1.85; N 1.93 3.33 3.01; C 3.87 6.65 1.84; N 3.86 6.66 3.01; C 0.03 6.64 1.85; N 0.01 6.66 3.01; C -3.82 6.64 1.84; N -3.84 6.66 3.01; C 7.72 -0.01 1.84; N 7.70 0.00 3.01; C -1.89 9.97 1.85; N -1.91 9.99 3.01; C 11.56 -0.01 1.85; N 11.54 0.00 3.01"}}, {"copies": 11, "per_nm²": 9.5, "mean_of_all_copies_eV": {"rev-vdW-DF2": 2.95, "r²SCAN+rVV10": 3.25, "optB88-vdW": 2.76, "RPBE": 3.37}, "in_rev-vdW-DF2": {"copies_by_their_bonds": {"C to 1 Si": 9, "C to 1 Ni; N to 1 Si": 1, "C to 1 Ni and 1 Si; N to 1 Ni and 1 Si": 1}, "bonds_to_the_slab_Å": {"C–Ni": "1.80 to 2.02", "C–Si": "1.82 to 1.86", "N–Ni": "2.15", "N–Si": "1.79 to 1.81"}, "to_the_nearest_other_copy_Å": "2.74 to 3.23", "mean_bader_charge_e": -0.82, "work_function_eV": 8.56, "largest_move_of_a_slab_atom_Å": 1.36, "the_last_copy_is_bonded": "C to 1 Ni and 1 Si; N to 1 Ni and 1 Si", "the_last_copy's_wavenumbers_cm-1": "235 273 336 358 547 1786", "structure_Å": "C 0.49 6.60 1.76; N 0.95 6.52 2.83; C 2.36 3.47 1.89; N 2.77 3.64 2.97; C 9.17 3.11 1.93; N 8.71 2.93 2.99; C 0.12 1.18 2.33; N 0.20 1.62 3.41; C -2.66 6.25 2.33; N -2.13 6.09 3.35; C 5.82 5.30 2.45; N 5.97 5.86 3.46; C -2.11 9.77 1.88; N -2.30 9.70 3.03; C 5.70 1.77 0.88; N 5.70 2.69 1.62; C 3.80 7.35 1.67; N 3.95 8.07 2.59; C 1.73 9.82 1.83; N 1.41 9.86 2.95; C -5.27 8.73 0.83; N -4.68 7.68 1.03"}}, {"copies": 13, "per_nm²": 11.3, "mean_of_all_copies_eV": {"rev-vdW-DF2": 2.97, "r²SCAN+rVV10": 3.29, "optB88-vdW": 2.79, "RPBE": 3.47}, "in_rev-vdW-DF2": {"copies_by_their_bonds": {"C to 1 Si": 8, "C to 1 Ni and 1 Si; N to 1 Ni and 1 Si": 2, "C to 1 Ni; N to 1 Si": 2, "N to 1 Si": 1}, "bonds_to_the_slab_Å": {"C–Ni": "1.77 to 2.00", "C–Si": "1.82 to 1.91", "N–Ni": "2.05 to 2.18", "N–Si": "1.74 to 1.82"}, "to_the_nearest_other_copy_Å": "2.65 to 3.00", "mean_bader_charge_e": -0.86, "work_function_eV": 8.32, "largest_move_of_a_slab_atom_Å": 1.42, "the_last_copy_is_bonded": "C to 1 Si", "the_last_copy's_wavenumbers_cm-1": "103 145 311 329 433 2183", "structure_Å": "C 1.50 9.73 1.85; N 1.09 9.74 2.94; C 6.80 7.65 0.90; N 6.12 8.61 1.19; C 0.28 6.78 1.76; N 0.41 6.82 2.91; C 2.35 4.35 2.39; N 2.59 4.56 3.51; C 10.76 0.50 3.07; N 10.57 0.86 4.16; C -2.76 6.14 2.42; N -2.42 5.89 3.51; C -2.40 9.64 2.91; N -2.10 9.64 1.75; C 5.46 1.72 0.83; N 5.34 2.63 1.59; C 8.00 2.64 2.64; N 7.52 2.72 3.70; C -0.40 3.98 0.88; N -1.16 3.52 1.67; C 1.11 1.15 0.95; N 1.89 2.10 0.93; C 3.61 7.28 1.63; N 3.58 7.90 2.62; C 5.74 5.29 2.37; N 5.85 5.97 3.31"}}, {"copies": 15, "per_nm²": 13.0, "mean_of_all_copies_eV": {"rev-vdW-DF2": 3.04, "r²SCAN+rVV10": 3.39, "optB88-vdW": 2.87, "RPBE": 3.62}, "in_rev-vdW-DF2": {"copies_by_their_bonds": {"C to 1 Si": 7, "C to 2 Ni and 1 Si; N to 1 Ni and 1 Si": 3, "C to 2 Ni and 3 Si; N to 2 Si": 2, "C to 2 Ni and 2 Si; N to 2 Si": 1, "C to 1 Ni and 2 Si; N to 1 Si": 1, "C to 1 Si; N to 1 Si": 1}, "bonds_to_the_slab_Å": {"C–Ni": "2.01 to 2.27", "C–Si": "1.82 to 2.42", "N–Ni": "2.04 to 2.08", "N–Si": "1.74 to 1.81"}, "to_the_nearest_other_copy_Å": "2.65 to 2.90", "mean_bader_charge_e": -1.42, "work_function_eV": 7.97, "largest_move_of_a_slab_atom_Å": 1.55, "the_last_copy_is_bonded": "C to 1 Si; N to 1 Si", "the_last_copy's_wavenumbers_cm-1": "168 236 272 347 590 2107", "structure_Å": "C -0.33 5.99 1.88; N -0.67 5.32 2.78; C -0.72 2.70 0.27; N 0.16 2.34 1.35; C 6.63 7.55 2.95; N 6.17 7.51 4.01; C 9.20 0.36 2.83; N 9.90 0.41 3.76; C 6.85 2.60 0.29; N 7.79 2.23 1.34; C 2.05 4.12 2.56; N 2.50 4.30 3.63; C -4.16 10.43 2.78; N -3.44 10.41 3.69; C -2.55 9.49 0.53; N -2.75 8.32 1.09; C 4.36 5.44 0.89; N 5.15 4.89 1.72; C 3.02 2.61 0.27; N 3.98 2.26 1.31; C 1.18 9.49 0.58; N 0.88 8.31 1.04; C 5.06 9.57 0.61; N 4.84 8.38 1.09; C 2.85 7.27 2.73; N 2.35 7.38 3.78; C -0.40 10.28 2.78; N 0.23 10.16 3.75; C -2.98 4.78 1.34; N -3.49 5.81 1.53"}}, {"copies": 16, "per_nm²": 13.9, "mean_of_all_copies_eV": {"rev-vdW-DF2": 3.03, "r²SCAN+rVV10": 3.39, "optB88-vdW": 2.86, "RPBE": 3.61}, "in_rev-vdW-DF2": {"copies_by_their_bonds": {"C to 1 Si": 8, "C to 2 Ni and 1 Si; N to 1 Ni and 1 Si": 3, "C to 2 Ni and 2 Si; N to 2 Si": 2, "C to 1 Ni and 2 Si; N to 1 Si": 1, "C to 2 Ni and 3 Si; N to 2 Si": 1, "C to 1 Ni and 1 Si; N to 1 Si": 1}, "bonds_to_the_slab_Å": {"C–Ni": "1.95 to 2.29", "C–Si": "1.82 to 2.43", "N–Ni": "2.02 to 2.07", "N–Si": "1.73 to 1.81"}, "to_the_nearest_other_copy_Å": "2.66 to 2.85", "mean_bader_charge_e": -1.38, "work_function_eV": 8.33, "largest_move_of_a_slab_atom_Å": 1.62, "the_last_copy_is_bonded": "C to 1 Si", "the_last_copy's_wavenumbers_cm-1": "92 144 278 342 455 2184", "structure_Å": "C -0.39 6.15 1.95; N -0.69 5.78 3.02; C 1.15 9.47 0.55; N 0.88 8.29 0.99; C 4.34 5.43 0.86; N 5.14 4.81 1.60; C 5.10 9.48 0.57; N 4.83 8.30 1.06; C 6.63 7.46 2.90; N 6.14 7.37 3.95; C 5.35 0.24 2.80; N 5.96 0.07 3.77; C 3.03 2.62 0.28; N 4.03 2.27 1.28; C -0.87 2.66 0.43; N 0.17 2.24 1.36; C -2.56 9.51 0.53; N -2.75 8.34 1.07; C 8.41 4.74 0.92; N 8.10 5.79 1.43; C 6.97 2.56 0.25; N 7.78 2.17 1.38; C 1.61 0.36 2.77; N 2.32 0.37 3.70; C -1.90 3.23 3.32; N -1.77 3.22 4.48; C 2.81 7.19 2.72; N 2.31 7.25 3.77; C 1.99 4.07 2.57; N 2.43 4.22 3.64; C 9.17 0.16 2.76; N 9.89 0.06 3.67"}}, {"copies": 17, "per_nm²": 14.8, "mean_of_all_copies_eV": {"rev-vdW-DF2": 3.02, "r²SCAN+rVV10": 3.37, "optB88-vdW": 2.84, "RPBE": 3.61}, "in_rev-vdW-DF2": {"copies_by_their_bonds": {"C to 1 Si": 7, "C to 2 Ni and 2 Si; N to 2 Si": 3, "C to 2 Ni and 1 Si; N to 1 Ni and 1 Si": 3, "N to 1 Si": 2, "C to 1 Ni and 1 Si; N to 1 Si": 1, "C to 1 Ni and 2 Si; N to 1 Ni and 1 Si": 1}, "bonds_to_the_slab_Å": {"C–Ni": "1.94 to 2.29", "C–Si": "1.82 to 2.21", "N–Ni": "1.94 to 2.04", "N–Si": "1.70 to 1.80"}, "to_the_nearest_other_copy_Å": "2.61 to 2.89", "copies_under_a_slab_atom": 1, "mean_bader_charge_e": -1.38, "work_function_eV": 8.45, "largest_move_of_a_slab_atom_Å": 1.64, "the_last_copy_is_bonded": "C to 1 Ni and 2 Si; N to 1 Ni and 1 Si", "the_last_copy's_wavenumbers_cm-1": "330 395 460 616 700 1391", "structure_Å": "C 6.75 2.44 0.50; N 7.81 2.08 1.39; C -0.69 6.34 2.00; N -1.22 6.19 3.02; C 6.97 6.77 2.39; N 6.61 6.57 3.48; C -1.83 3.37 3.21; N -1.52 3.39 4.33; C 6.20 3.48 4.33; N 5.88 3.38 3.19; C 4.57 4.80 0.94; N 4.34 5.86 1.50; C -2.64 9.57 0.62; N -2.75 8.32 0.94; C -0.83 2.73 0.42; N 0.23 2.31 1.32; C 5.12 9.58 0.53; N 4.92 8.40 1.06; C 1.95 4.21 2.48; N 2.24 4.51 3.57; C 2.73 7.54 2.89; N 2.18 7.58 3.91; C 9.29 0.24 2.75; N 10.01 0.23 3.67; C 1.48 0.21 2.82; N 2.08 0.00 3.80; C 3.12 2.58 0.28; N 3.95 2.21 1.41; C 1.25 9.35 0.52; N 0.92 8.18 0.99; C 5.70 -0.09 3.82; N 5.24 0.14 2.74; C -3.13 5.60 0.06; N -3.20 4.58 0.90"}}, {"copies": 18, "per_nm²": 15.6, "mean_of_all_copies_eV": {"rev-vdW-DF2": 2.98, "r²SCAN+rVV10": 3.32, "optB88-vdW": 2.8, "RPBE": 3.58}, "in_rev-vdW-DF2": {"copies_by_their_bonds": {"C to 1 Si": 7, "C to 2 Ni and 2 Si; N to 2 Si": 3, "C to 2 Ni and 1 Si; N to 1 Ni and 1 Si": 2, "N to 1 Si": 2, "C to 1 Ni and 1 Si; N to 1 Ni and 1 Si": 1, "C to 1 Ni and 2 Si; N to 1 Ni and 1 Si": 1, "C to 1 Ni and 1 Si; N to 1 Si": 1, "C to 2 Ni and 2 Si; N to 1 Ni and 1 Si": 1}, "bonds_to_the_slab_Å": {"C–Ni": "1.94 to 2.34", "C–Si": "1.82 to 2.11", "N–Ni": "2.00 to 2.10", "N–Si": "1.70 to 1.77"}, "to_the_nearest_other_copy_Å": "2.63 to 2.89", "mean_bader_charge_e": -1.42, "work_function_eV": 8.45, "largest_move_of_a_slab_atom_Å": 1.57, "the_last_copy_is_bonded": "C to 2 Ni and 2 Si; N to 1 Ni and 1 Si", "the_last_copy's_wavenumbers_cm-1": "304 348 406 514 692 1401", "structure_Å": "C -0.75 2.64 0.36; N 0.26 2.24 1.34; C 2.28 3.53 3.12; N 2.73 3.73 4.17; C 1.19 9.68 0.69; N 1.03 8.46 1.06; C -0.89 6.84 2.49; N -1.42 6.58 3.49; C 8.43 5.82 0.28; N 8.58 4.81 1.06; C 4.59 4.81 0.86; N 4.30 5.82 1.47; C 2.70 7.35 2.97; N 2.09 7.21 3.96; C 3.12 2.65 0.36; N 4.10 2.26 1.37; C -1.54 3.45 3.17; N -1.12 3.48 4.25; C -2.63 9.64 0.61; N -2.81 8.43 1.03; C 5.55 -0.05 3.91; N 5.15 0.15 2.80; C 6.88 6.88 2.56; N 6.47 6.60 3.62; C 6.35 3.49 4.22; N 6.02 3.44 3.07; C 6.95 2.65 0.39; N 7.96 2.28 1.37; C 1.43 0.16 2.82; N 1.95 -0.03 3.85; C 5.10 9.55 0.56; N 4.87 8.39 1.13; C 9.23 0.27 2.85; N 9.81 0.13 3.85; C 0.84 5.87 0.24; N 0.89 4.80 1.00"}}], "denser_layers": "With 19 copies PET-MAD's relaxations left no such layer: two copies came within bonding distance (28 starts); one of the slab's atoms left its site (4 starts). DFT didn't try that count. So the last row is where the search ended, and a real layer may saturate before or after it.", "unevenness": "In rev-vdW-DF2 these counts lie above patches of a thinner and a denser layer: 11 (0.45 eV a cell), 13 (0.53 eV a cell), 15 (1.24 eV a cell), 16 (1.07 eV a cell), 17 (0.79 eV a cell). Either the copies gather into islands, or the denser layer rebuilds the face, or the cell or the search missed a lower arrangement.", "lower_structures": ["In rev-vdW-DF2, with 11 in the cell, a start in which two copies came within bonding distance ended 1.52 eV a cell lower, so that layer is at best metastable.", "In rev-vdW-DF2, with 15 in the cell, a start in which one of the slab's atoms left its site ended 0.17 eV a cell lower, so that layer is at best metastable.", "In rev-vdW-DF2, with 16 in the cell, a start in which one of the slab's atoms left its site ended 0.92 eV a cell lower, so that layer is at best metastable."], "whether_the_methods_agree_on_further_copies": {"margin_eV": 0.05, "on_each_member's_sign": {"agree": 4, "disagree": 0}, "on_each_pair's_order": {"agree": 6, "disagree": 0}}, "doubts": ["Some of these results are doubtful; see the notes after them."], "notes_on_the_results": {"doubts": ["With 11, 13, 15, 16, 17, 18 in the cell, atoms of the slab move by up to 1.6 Å, which the listed structures don't show. So those energies include a lifting of atoms or a rebuilding of the face, which wasn't searched for itself. They can lie several eV a cell above the lowest, so no further copy's energy is listed between such a row and the next."]}, "run_times": ["a search for a fragment's layers with the learned potential PET-MAD (152 atoms): 11,223 s on 16 vCPUs (AMD EPYC).", "anneals by molecular dynamics, and relaxations with a learned potential, and not DFT, 10 runs (110 to 144 atoms): 66 to 121 s each on one shared H100.", "relaxations with a learned potential, and not DFT, 10 runs (110 to 144 atoms): 1 to 2 s each on one shared H100.", "rev-vdW-DF2 relaxation of a slab in our DFT code, 44 runs (108 to 144 atoms): 33 to 493 s each on 16 vCPUs (AMD EPYC, Intel Xeon).", "rev-vdW-DF2 single point on a slab in our DFT code, with a search for lower electronic states, 12 runs (108 to 144 atoms): 26 to 561 s each on 16 vCPUs (AMD EPYC, Intel Xeon).", "r²SCAN+rVV10 single point on a slab in our DFT code, with a search for lower electronic states, 11 runs (108 to 144 atoms): 128 to 367 s each on 16 vCPUs (AMD EPYC).", "optB88-vdW single point on a slab in our DFT code, with a search for lower electronic states, 11 runs (108 to 144 atoms): 47 to 133 s each on 16 vCPUs (AMD EPYC).", "RPBE single point on a slab in our DFT code, with a search for lower electronic states, 11 runs (108 to 144 atoms): 45 to 97 s each on 16 vCPUs (AMD EPYC).", "rev-vdW-DF2 force constants of an adsorbate by finite differences in our DFT code, 10 runs (110 to 144 atoms): 285 to 463 s each on 16 vCPUs (AMD EPYC)."]}